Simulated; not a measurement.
{"formula": "Hf2RhPt5", "space_group": "Pbam", "property": "orbital make-up of the electronic states", "method": {"name": "r²SCAN, with Löwdin's projections of the states", "program": "our DFT code", "known_error": "In our tests on 61 crystals, our DFT code and VASP agreed within 0.05 eV on a centre and 1 point on a share nine times in ten, but another choice of orbitals often changes a share by 10 to 60% of itself, and typically moves a centre by 0.1 eV, or by 0.3 for an early metal's d and 0.7 for a metal's p."}, "notes": ["Our DFT code projects the states on free atoms' orbitals, made orthogonal by Löwdin's method, and our own script averages over energy, so counts and shares are approximate.", "A shell's centre is the mean energy of the middle 80% of its filled states, over all its element's atoms, and its marks are the means around their 10% and 90% points. Its count includes its share of the bonds, so a formally empty shell has one too.", "Energies are from the Fermi level, and states are counted down to −12 eV, or −17 for Hf 5d. A shell may have gaps between its marks, so its centre is a mean and needn't be a level. Weight in a distant band can pull a mark far out, and the centre too.", "Densities of states are of both spins, and are converged to about 5%, except beside narrow peaks and in dips. Those at the Fermi level are averaged over about 0.1 eV, so beside a steep edge they take in its tail.", "The rest of the states lies in shells that aren't named, such as most elements' outer s, or in no orbital, as between the atoms. Most metals' empty p shells aren't projected on, so their neighbours' counts and shares take in part of that weight.", "These states are calculated without spin–orbit coupling, which would split Hf 5d and Pt 5d."], "values": {"filled_shells": {"Hf 5d": {"electrons_per_atom": 2.9, "centre_eV": -3.77, "lower_mark_eV": -6.3, "upper_mark_eV": -1.1}, "Rh 4d": {"electrons_per_atom": 8.3, "centre_eV": -2.57, "lower_mark_eV": -5.2, "upper_mark_eV": -0.7}, "Pt 5d": {"electrons_per_atom": 8.9, "centre_eV": -3.74, "lower_mark_eV": -5.9, "upper_mark_eV": -1.4}}, "states_at_the_fermi_level_per_eV_per_atom": 0.44, "mean_states_per_eV_per_atom_in_ranges_from_the_fermi_level": {"−1.5 to 0 eV": 0.74, "−0.3 to 0 eV": 0.61, "0 to 0.3 eV": 0.3, "0 to 1.5 eV": 0.16}, "shares_at_the_fermi_level_percent": {"Pt 5d": 63, "Rh 4d": 25, "Hf 5d": 5, "the rest": 7}, "states_at_the_fermi_level_per_eV_per_atom_of_its_element": {"Hf 5d": 0.082, "Rh 4d": 0.89, "Pt 5d": 0.45}}, "structure": {"cell": {"a": 5.654, "b": 11.315, "c": 3.967}, "sites": [["Hf", "4g", 0.2419, 0.1221, 0], ["Rh", "2b", 0, 0, 0.5], ["Pt", "2d", 0, 0.5, 0.5], ["Pt", "4g", 0.2482, 0.3753, 0], ["Pt", "4h", 0.0053, 0.7501, 0.5]], "relaxed_in": "r²SCAN", "starting_structure": "a calculated one from the Alexandria database"}, "ground_state": {"method": "r²SCAN", "program": "our DFT code", "energy_above_hull_meV_per_atom": 0, "magnetic_order": "none"}, "notes_on_the_results": {"notes": ["Within 1.5 eV of the Fermi level the density of states, per eV and atom and averaged over about 0.1 eV, is highest (1.13) at −1.30 eV. Within 1.5 eV of the Fermi level it is lowest (0.033) at +0.65 eV."]}, "run_times": {"this_property": ["Our DFT code, r²SCAN single point with density of states (16 atoms, 252 k-points, 1,224-point k-mesh for the density of states): 2.4 min on 16 vCPUs (Intel Xeon)."]}}